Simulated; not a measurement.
{"formula": "Tm2O2(CN2)", "space_group": "P-3m1", "property": "lattice thermal conductivity", "of": {"temperature_K": 300}, "method": {"name": "the phonons' Boltzmann equation with three-phonon, four-phonon and isotope scattering, and wave-like tunnelling between branches, on forces from r²SCAN", "program": "Our DFT code, phono3py 4.13 and FourPhonon 1.3, with our own scripts for the force constants", "known_error": "In our test of r²SCAN near 300 K on 44 crystals that are bonded in three dimensions, it lay typically 13% above single crystals' measured values and 50% above polycrystals', and one in ten was off by a factor of 2."}, "notes": ["The crystal is taken as perfectly ordered, and any mixing of its elements on one kind of site, as in a solid solution, would usually lower the conductivity, and greatly if their masses differ widely.", "The conductivity is a mean over directions, for the perfect lattice as it is at 0 K, whether or not that survives to this temperature.", "The force constants were fitted to the forces in 114 randomly displaced supercells, with Born charges found by perturbation theory in our DFT code with r²SCAN.", "The strongest bonds set the cubic forces' share, which says little of a loosely held atom.", "The carriers' medians are weighted by the heat that each mode carries, and that of the free path needn't be the product of the other two. These medians follow whichever modes still carry the heat, so more scattering can raise them.", "Branches are counted from the lowest at each wavevector.", "The phonons' mesh has 1,575 wavevectors, and a listed mode's share of the heat is that of all its equivalent wavevectors together. The modes nearest Γ also stand for the longer waves that the mesh misses, so their shares, and those of the lowest frequencies, depend on the mesh.", "Tunnelling between branches is in the conductivity, and is left out of the shares of the heat and of the medians.", "The 4f levels of Tm, which scatter phonons and hold heat in a real crystal, are left out.", "Wavevectors q are in the reciprocal axes of the conventional cell.", "Our tests of these vibrations against measurement had no crystal with a partly filled 4f shell in the core.", "The remaining notes are on the crystal's structure and ground state.", "Tm is calculated as trivalent, with its 4f electrons held in the core, so their moment and levels are left out. Its PAW file is pslibrary's, regenerated with an added f projector that was set by agreement with VASP.", "Tm's empty 4f level may really lie below the conduction band, and narrow the gap.", "The gap in r²SCAN is usually too narrow, unless a real 4f level lies inside it."], "structure": {"cell": {"a": 3.628, "c": 8.085}, "sites": [["Tm", "2d", "1/3", "2/3", 0.3242], ["C", "1a", 0, 0, 0], ["O", "2d", "1/3", "2/3", 0.6024], ["N", "2c", 0, 0, 0.1517]], "relaxed_in": "r²SCAN", "starting_structure": "a calculated one from the Materials Project"}, "values": {"conductivity_W_per_m_K": 8.7, "conductivity_by_axis_W_per_m_K": {"a": 10, "b": 10, "c": 6.0}, "isotopically_pure_conductivity_W_per_m_K": 8.7, "conductivity_in_100_nm_grains_W_per_m_K": 6.2, "conductivity_by_axis_within_one_100_nm_grain_W_per_m_K": {"a": 7.3, "b": 7.3, "c": 3.9}, "frequency_below_which_heat_is_carried_in_100_nm_grains_cm-1": {"50%": 91, "90%": 189}, "percent_of_heat_by_the_lowest_three_branches_in_100_nm_grains": 68, "lattice_thermal_diffusivity_mm2_per_s": 3.8, "isochoric_heat_capacity_MJ_per_m3_K": 2.26, "heat_carriers": {"median_free_path_nm": 28, "median_speed_km_per_s": 2.6, "median_lifetime_ps": 10, "percent_of_heat_capacity_that_carries_half_the_heat": 2.7}, "frequency_below_which_heat_is_carried_cm-1": {"50%": 74, "90%": 168}, "percent_of_heat_by_frequency_cm-1": {"0 to 25": 6, "25 to 50": 24, "50 to 75": 21, "75 to 100": 17, "100 to 125": 12, "125 to 150": 7, "150 to 175": 5, "175 to 200": 2, "200 to 225": 1, "225 to 250": 1, "over 250": 5}, "percent_of_heat_by_branch": {"1": 21, "2": 28, "3": 26, "4": 7, "5": 7, "6": 4, "7 to 21": 6}, "modes_that_carry_the_most_heat": [{"branch": 3, "at": "q = (1/15, 0, 0)", "equivalent_wavevectors": 6, "frequency_cm-1": 38, "speed_km_per_s": 5.3, "lifetime_ps": 41, "percent_of_heat": 4.4}, {"branch": 1, "at": "q = (1/15, 0, 0)", "equivalent_wavevectors": 6, "frequency_cm-1": 11, "speed_km_per_s": 2.1, "lifetime_ps": 140, "percent_of_heat": 2.4}, {"branch": 2, "at": "q = (0, 1/15, 1/7)", "equivalent_wavevectors": 6, "frequency_cm-1": 28, "speed_km_per_s": 3.2, "lifetime_ps": 58, "percent_of_heat": 1.9}, {"branch": 3, "at": "q = (0, 0, 1/7)", "equivalent_wavevectors": 2, "frequency_cm-1": 36, "speed_km_per_s": 6.0, "lifetime_ps": 45, "percent_of_heat": 1.8}, {"branch": 2, "at": "q = (1/15, 1/15, 1/7)", "equivalent_wavevectors": 12, "frequency_cm-1": 36, "speed_km_per_s": 3.4, "lifetime_ps": 28, "percent_of_heat": 1.8}, {"branch": 3, "at": "q = (0, 1/15, 1/7)", "equivalent_wavevectors": 6, "frequency_cm-1": 44, "speed_km_per_s": 4.5, "lifetime_ps": 27, "percent_of_heat": 1.7}, {"branch": 3, "at": "q = (1/15, 0, 1/7)", "equivalent_wavevectors": 6, "frequency_cm-1": 44, "speed_km_per_s": 4.6, "lifetime_ps": 25, "percent_of_heat": 1.7}, {"branch": 2, "at": "q = (1/15, 0, 1/7)", "equivalent_wavevectors": 6, "frequency_cm-1": 29, "speed_km_per_s": 3.2, "lifetime_ps": 52, "percent_of_heat": 1.7}], "heat_capacity_weighted_anharmonic_linewidth_percent_of_frequency": 1.8, "cubic_forces_at_classical_thermal_displacements_percent_of_harmonic": 15, "four_phonon_percent_of_heat_carrying_phonons_scattering": 13, "tunnelling_percent_of_conductivity": 3}, "ground_state": {"method": "r²SCAN", "program": "our DFT code", "energy_above_hull_meV_per_atom": 0, "magnetic_order_without_4f_moments": "none"}, "notes_on_the_results": {"notes": ["The conductivity would be 20% higher without four-phonon scattering, and 2% lower in the relaxation-time approximation.", "Our own correction for the longest sound waves, which phono3py's mesh samples poorly, gives 8% of the conductivity.", "The grains' walls are taken to scatter every phonon. The conductivity in grains includes 0.23 W/(m K) of tunnelling, which was calculated again with the walls' scattering added to the modes' widths. The values by axis within one grain include tunnelling.", "By the fitted force constants, the lowest optical mode at Γ is 98 cm⁻¹, moving the atoms mostly perpendicular to c, with 91% of its kinetic energy on Tm; and the lowest mode of the waves that double the cell, at A, is 18 cm⁻¹, moving the atoms mostly perpendicular to c, with 85% of its kinetic energy on Tm. Under 40 cm⁻¹ the fit can be off by tens of cm⁻¹, and can hide a weak instability. A mode can be low because its atoms are heavy, so these shares needn't show which atom is held most loosely.", "A separate calculation of its harmonic spectrum, by frozen waves, found no imaginary mode at its own wavevectors.", "The remaining notes are on the crystal's structure and ground state.", "An estimate puts this formula's other structure higher. It rests on a stored DFT result in VASP's r²SCAN, shifted by a fit to the scale of our DFT code's r²SCAN. Only the shift depends on a structure that a learned potential relaxed."]}, "run_times": {"this_property": ["Drawing of randomly displaced supercells: 1 s on 4 vCPUs (AMD EPYC).", "Our DFT code, r²SCAN single point, 118 runs: from 6 s (21 atoms, 2×2×2 k-mesh) to 21 s (35 atoms, 12 k-points) on 4 vCPUs (AMD EPYC), summing to 24 min.", "Our DFT code, r²SCAN DFPT permittivity and Born charges with their ground state (7 atoms, 144 k-points, 192-point k-mesh for the field's response in a reduced basis, 896-point k-mesh for the sum of the electric susceptibility): 1.7 min on 4 vCPUs (AMD EPYC).", "phono3py and FourPhonon, phonon Boltzmann transport with three-phonon scattering and randomly sampled four-phonon processes, after a fit of force constants to given forces (7 atoms, 1,575 three-phonon q-points): 3.6 min on 16 vCPUs (Intel Xeon).", "Together these used 2.7 vCPU-hours."]}}